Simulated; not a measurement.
{"formula": "Na2Be4(B2O5)(BO3)2", "space_group": "P1", "property": "the gap and the moments in a hybrid functional", "method": {"name": "a hybrid functional, starting from the crystal as relaxed in r²SCAN", "program": "dft", "settings": {"hybrid": "B3LYP"}, "run_in": "B3LYP", "as_run": ["The DFT code calculated the crystal as relaxed in r²SCAN, with no atom moved, in B3LYP, which has 20% exact exchange at every range, with parameters fitted to molecules."], "in_general": "Bands and any moments are made self-consistent in the hybrid from the ground state's magnetic order, with atoms held and without spin–orbit coupling. The less a crystal screens, the more exact exchange it needs. In our tests against 125 nonmagnetic solids' measured gaps, HSE06 was mostly nearer where PBE0 gave under 5 eV, which averaged 0.5 too wide. PBE0 was nearer above. Beyond 6.5 eV both fell short. The DFT code gives the levels and the moments, and our own scripts find the band edges among them."}, "notes": ["The DFT code calculated the crystal as relaxed in r²SCAN, with no atom moved, in B3LYP, which has 20% exact exchange at every range, with parameters fitted to molecules."], "values": {"band_gap_by_B3LYP_in_eV": 7.17}, "structure": {"cell": {"a": 8.833, "b": 12.73, "c": 15.227, "alpha": 90, "beta": 89.98, "gamma": 69.61}, "sites": [["Na", "1a", 0, 0, 0], ["Na", "1a", 0.0038, 0.5012, 0.6624], ["Na", "1a", 0.0246, 0.4315, 0.2057], ["Na", "1a", 0.0282, 0.9516, 0.5334], ["Na", "1a", 0.1128, 0.5442, 0.9013], ["Na", "1a", 0.1223, 0.9852, 0.7621], ["Na", "1a", 0.1273, 0.4668, 0.4373], ["Na", "1a", 0.1839, 0.9072, 0.2991], ["Na", "1a", 0.475, 0.0304, 0.7975], ["Na", "1a", 0.5234, 0.485, 0.9381], ["Na", "1a", 0.5262, 0.9624, 0.2608], ["Na", "1a", 0.5279, 0.4134, 0.4033], ["Na", "1a", 0.623, 0.0028, 0.0396], ["Na", "1a", 0.6254, 0.513, 0.7014], ["Na", "1a", 0.6471, 0.96, 0.5085], ["Na", "1a", 0.6575, 0.4373, 0.1597], ["Be", "1a", 0.0341, 0.7934, 0.8874], ["Be", "1a", 0.0352, 0.264, 0.0613], ["Be", "1a", 0.0439, 0.2723, 0.5518], ["Be", "1a", 0.0623, 0.7396, 0.3931], ["Be", "1a", 0.0979, 0.1872, 0.8896], ["Be", "1a", 0.1036, 0.6871, 0.0554], ["Be", "1a", 0.1071, 0.1499, 0.3971], ["Be", "1a", 0.1124, 0.6582, 0.5622], ["Be", "1a", 0.2892, 0.2979, 0.8066], ["Be", "1a", 0.3009, 0.7772, 0.6369], ["Be", "1a", 0.3088, 0.2537, 0.3092], ["Be", "1a", 0.3149, 0.7701, 0.1462], ["Be", "1a", 0.3312, 0.1813, 0.6459], ["Be", "1a", 0.3337, 0.7, 0.809], ["Be", "1a", 0.3338, 0.1772, 0.1374], ["Be", "1a", 0.3586, 0.6506, 0.3028], ["Be", "1a", 0.5326, 0.2803, 0.0627], ["Be", "1a", 0.5395, 0.7896, 0.8976], ["Be", "1a", 0.5453, 0.253, 0.5557], ["Be", "1a", 0.5504, 0.7547, 0.39], ["Be", "1a", 0.5905, 0.1911, 0.8955], ["Be", "1a", 0.6067, 0.6686, 0.0521], ["Be", "1a", 0.6109, 0.6771, 0.5612], ["Be", "1a", 0.6182, 0.1462, 0.388], ["Be", "1a", 0.7911, 0.2928, 0.8114], ["Be", "1a", 0.8071, 0.7627, 0.1475], ["Be", "1a", 0.8076, 0.7856, 0.6382], ["Be", "1a", 0.8154, 0.2526, 0.3065], ["Be", "1a", 0.8282, 0.6971, 0.8055], ["Be", "1a", 0.8342, 0.1656, 0.1389], ["Be", "1a", 0.8356, 0.189, 0.6475], ["Be", "1a", 0.8544, 0.6542, 0.3127], ["B", "1a", 0.0611, 0.2392, 0.7244], ["B", "1a", 0.072, 0.725, 0.7249], ["B", "1a", 0.0782, 0.1944, 0.2259], ["B", "1a", 0.0829, 0.708, 0.2247], ["B", "1a", 0.3025, 0.2464, 0.9748], ["B", "1a", 0.3053, 0.4828, 0.0923], ["B", "1a", 0.3118, 0.7465, 0.9765], ["B", "1a", 0.3158, 0.9854, 0.9392], ["B", "1a", 0.3174, 0.4588, 0.2605], ["B", "1a", 0.3219, 0.9711, 0.1088], ["B", "1a", 0.3299, 0.9783, 0.6079], ["B", "1a", 0.3308, 0.2029, 0.4747], ["B", "1a", 0.3339, 0.7057, 0.4753], ["B", "1a", 0.3405, 0.9572, 0.4389], ["B", "1a", 0.3455, 0.4883, 0.7642], ["B", "1a", 0.3493, 0.4576, 0.5933], ["B", "1a", 0.5644, 0.7467, 0.7248], ["B", "1a", 0.5659, 0.2298, 0.7267], ["B", "1a", 0.5738, 0.2062, 0.2244], ["B", "1a", 0.5897, 0.6927, 0.2235], ["B", "1a", 0.8002, -0.0072, 0.8502], ["B", "1a", 0.8081, 0.2376, 0.9759], ["B", "1a", 0.8166, 0.7393, 0.9756], ["B", "1a", 0.8166, 0.4719, 0.5176], ["B", "1a", 0.8185, 0.2191, 0.4749], ["B", "1a", 0.8197, 0.9869, 0.682], ["B", "1a", 0.8203, 0.4553, 0.3519], ["B", "1a", 0.8259, 0.7197, 0.4742], ["B", "1a", 0.8353, 0.9627, 0.1821], ["B", "1a", 0.8403, 0.4889, 0.8478], ["B", "1a", 0.8436, 0.4695, 0.0161], ["B", "1a", 0.8674, 0.9475, 0.3512], ["O", "1a", 0.0045, 0.7116, 0.1469], ["O", "1a", 0.011, 0.177, 0.303], ["O", "1a", 0.0153, 0.6901, 0.302], ["O", "1a", 0.1875, 0.0192, 0.4155], ["O", "1a", 0.2017, 0.5281, 0.5681], ["O", "1a", 0.207, 0.255, 0.7239], ["O", "1a", 0.2096, 0.5592, 0.0358], ["O", "1a", 0.213, 0.7469, 0.7237], ["O", "1a", 0.2126, 0.0584, 0.8824], ["O", "1a", 0.2166, 0.2213, 0.225], ["O", "1a", 0.2191, 0.2618, 0.8975], ["O", "1a", 0.228, 0.2389, 0.0522], ["O", "1a", 0.2293, 0.7243, 0.2273], ["O", "1a", 0.23, 0.7574, 0.898], ["O", "1a", 0.2309, 0.7557, 0.0544], ["O", "1a", 0.2435, 0.7237, 0.5511], ["O", "1a", 0.244, 0.2238, 0.5513], ["O", "1a", 0.2465, 0.4749, 0.1771], ["O", "1a", 0.248, 0.2093, 0.3972], ["O", "1a", 0.2501, 0.9089, 0.6314], ["O", "1a", 0.2616, 0.4275, 0.7994], ["O", "1a", 0.2597, 0.9751, 0.0235], ["O", "1a", 0.2617, 0.6945, 0.3977], ["O", "1a", 0.2875, 0.3836, 0.3155], ["O", "1a", 0.307, 0.8949, 0.1667], ["O", "1a", 0.3531, 0.0534, 0.6643], ["O", "1a", 0.3835, 0.5667, 0.8118], ["O", "1a", 0.3952, 0.0453, 0.1312], ["O", "1a", 0.3954, 0.9694, 0.5231], ["O", "1a", 0.405, 0.4671, 0.6783], ["O", "1a", 0.408, 0.5202, 0.2862], ["O", "1a", 0.4456, 0.8858, 0.3818], ["O", "1a", 0.446, 0.3808, 0.5376], ["O", "1a", 0.4556, 0.412, 0.0695], ["O", "1a", 0.4638, 0.2333, 0.9766], ["O", "1a", 0.4673, 0.9207, 0.9149], ["O", "1a", 0.4752, 0.7231, 0.9738], ["O", "1a", 0.4836, 0.7498, 0.8022], ["O", "1a", 0.4881, 0.2237, 0.8043], ["O", "1a", 0.4902, 0.7023, 0.4764], ["O", "1a", 0.4906, 0.2167, 0.1474], ["O", "1a", 0.4958, 0.1791, 0.4753], ["O", "1a", 0.4993, 0.21, 0.6498], ["O", "1a", 0.5, 0.7202, 0.6492], ["O", "1a", 0.5066, 0.1834, 0.2998], ["O", "1a", 0.511, 0.6908, 0.1463], ["O", "1a", 0.5145, 0.6911, 0.302], ["O", "1a", 0.6921, 0.5385, 0.0362], ["O", "1a", 0.6962, 0.0611, 0.9089], ["O", "1a", 0.7063, 0.2532, 0.7264], ["O", "1a", 0.7098, 0.763, 0.7237], ["O", "1a", 0.7215, 0.2191, 0.2247], ["O", "1a", 0.719, 0.2582, 0.9005], ["O", "1a", 0.7242, 0.0171, 0.3835], ["O", "1a", 0.7269, 0.5504, 0.5747], ["O", "1a", 0.7318, 0.2397, 0.0546], ["O", "1a", 0.7349, 0.7502, 0.5494], ["O", "1a", 0.7359, 0.2242, 0.3968], ["O", "1a", 0.7365, 0.7452, 0.8977], ["O", "1a", 0.74, 0.222, 0.5525], ["O", "1a", 0.7407, 0.734, 0.0529], ["O", "1a", 0.743, 0.6965, 0.2239], ["O", "1a", 0.7449, -0.005, 0.7641], ["O", "1a", 0.7471, 0.7245, 0.3962], ["O", "1a", 0.7488, 0.8952, 0.164], ["O", "1a", 0.7517, 0.4604, 0.4355], ["O", "1a", 0.7586, 0.423, 0.8192], ["O", "1a", 0.7984, 0.3814, 0.2931], ["O", "1a", 0.8108, 0.9083, 0.6243], ["O", "1a", 0.8478, 0.039, 0.1225], ["O", "1a", 0.8659, 0.5661, 0.7936], ["O", "1a", 0.8998, 0.0571, 0.6614], ["O", "1a", 0.9064, 0.4774, 0.9326], ["O", "1a", 0.9051, 0.523, 0.3309], ["O", "1a", 0.9106, 0.9553, 0.2635], ["O", "1a", 0.9318, 0.3926, 0.075], ["O", "1a", 0.9519, 0.9243, 0.8726], ["O", "1a", 0.9696, 0.404, 0.5377], ["O", "1a", 0.9725, 0.7395, 0.9744], ["O", "1a", 0.9726, 0.2123, 0.9746], ["O", "1a", 0.9776, 0.2083, 0.4747], ["O", "1a", 0.9795, 0.8718, 0.4022], ["O", "1a", 0.9842, 0.2376, 0.6468], ["O", "1a", 0.9893, 0.2248, 0.8015], ["O", "1a", 0.9919, 0.685, 0.4757], ["O", "1a", 0.9972, 0.724, 0.8036], ["O", "1a", 1.0019, 0.7033, 0.6499], ["O", "1a", 1.003, 0.1926, 0.1473]], "relaxed_in": "r²SCAN", "starting_structure": "a measured one from the Crystallography Open Database"}, "notes_on_the_results": {"notes": ["Band gap (B3LYP): 7.17 eV, direct, at Γ. r²SCAN's own gap is 5.65 eV, and direct."]}, "run_times": {"this_calculation": ["B3LYP single point with band energies (168 atoms, 4 k-points, bands at 1 k-point): 2.5 min on 32 vCPUs (AMD EPYC)."]}}